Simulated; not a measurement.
{"formula": "Hf4Rh5In", "space_group": "P4/mmm", "property": "Bader charges", "method": {"name": "r²SCAN, with Bader's analysis of the density", "program": "our DFT code", "known_error": "In our tests on over 100 crystals, our DFT code's and VASP's mean charges of an element differed by 0.01 e in the median, and by about 0.3 e at most, in perchlorates, where our DFT code's match a calculation with all the electrons."}, "notes": ["Sites are numbered by element in the order of the structure's list, and are given only where an element's atoms differ by 0.05 e or more.", "A Bader charge is not an oxidation state: in a salt it's usually smaller, and in an alloy it also counts how the atoms share the space.", "Our own script averages the atoms' charges, and gives any maximum of the density on a bond between two like atoms of a non-metal or metalloid to those atoms.", "Electrons between the atoms, as in an electride, count as an atom's unless the density has a maximum there.", "The values leave out spin–orbit coupling."], "structure": {"cell": {"a": 3.319, "c": 15.534}, "sites": [["Hf", "2g", 0, 0, 0.1003], ["Hf", "2g", 0, 0, 0.3034], ["Rh", "1c", 0.5, 0.5, 0], ["Rh", "2h", 0.5, 0.5, 0.2006], ["Rh", "2h", 0.5, 0.5, 0.3965], ["In", "1b", 0, 0, 0.5]], "relaxed_in": "r²SCAN", "starting_structure": "a calculated one from the Alexandria database"}, "values": {"mean_charges_e": {"Hf": 1.65, "Rh": -1.41, "In": 0.47}, "charges_of_unlike_sites_e": {"Hf1": 1.61, "Hf2": 1.69, "Rh1": -1.61, "Rh2": -1.56, "Rh3": -1.17}, "mean_basin_volumes_Å3": {"Hf": 13.1, "Rh": 20.5, "In": 16.4}}, "ground_state": {"method": "r²SCAN", "program": "our DFT code", "energy_above_hull_meV_per_atom": 65, "magnetic_order": "none"}, "run_times": {"this_property": ["Our DFT code, r²SCAN single point with Bader charges (10 atoms, 512 k-points): 44 s on 4 vCPUs (Intel Xeon)."]}}